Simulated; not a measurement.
{"formula": "Y5V2O12", "space_group": "C2/m", "property": "refractive index and optical absorption", "method": {"name": "r²SCAN+U by independent particles, moved to HSE06's gap, without excitons, local fields, phonons or spin–orbit coupling", "program": "dft", "known_error": "We have no test on magnets, and in our tests on 54 other crystals with direct gaps over 1.2 eV, it missed the refractive index measured below the gap by 3% on average."}, "notes": ["In a magnet one shift for all transitions is crude, and those within an ion's own shell, which colour many such crystals, are missing.", "HSE06 can hold up moments and open a false gap in a compound that is really a metal, as many with one d electron or a mixed valence are.", "The onsets share the error of HSE06's gap. In our tests on seven magnetic oxides of Ti or V, HSE06's gap was 0.9 to 2.2 eV wider than the measured one.", "The remaining notes are on the crystal's structure and ground state.", "r²SCAN+U can choose the wrong magnetic order, or give one to a crystal that really has none.", "A U can give moments to a compound with one d electron that really has none, as it does the metal SrVO₃, and VO₂, whose ions really pair."], "caution": "Some of these results are doubtful; see the notes after them.", "values": {"refractive_index_at_long_wavelengths": 2.25, "electronic_permittivity": 5.06, "refractive_index_at_589_nm": 1.52, "refractive_index_at_589_nm_by_polarisation": {"along b": 0.0, "along c": 2.15, "perpendicular to the bc plane": 2.39}, "birefringence_at_long_wavelengths": 0.342, "birefringence_at_589_nm": 2.385, "abbe_number": null, "onset_of_direct_absorption_at_1_per_μm_eV": 1.91, "onset_above_band_gap_eV": 0.22, "onset_of_direct_absorption_at_10_per_μm_eV": 1.91, "direct_absorption_at_589_nm_per_μm": 0.027, "efficiency_of_an_ideal_solar_cell_0.5_μm_thick_by_direct_absorption_percent": 9.3}, "structure": {"cell": {"a": 12.128, "b": 5.733, "c": 7.27, "beta": 107.52}, "sites": [["Y", "2a", 0, 0, 0], ["Y", "4i", 0.3068, 0, 0.1421], ["Y", "4i", 0.3113, 0, 0.6699], ["V", "4h", 0, 0.2318, 0.5], ["O", "4i", 0.001, 0, 0.6844], ["O", "4i", 0.4997, 0, 0.323], ["O", "8j", 0.1537, 0.2504, 0.0766], ["O", "8j", 0.1582, 0.2572, 0.5781]], "relaxed_in": "r²SCAN+U (U = 1 eV on V)", "starting_structure": "a calculated one from the Alexandria database"}, "ground_state": {"method": "r²SCAN+U", "program": "dft", "energy_above_hull_meV_per_atom": 11, "magnetic_order": "antiferromagnetic", "kind_of_order_is_decided_in_this_method": false}, "notes_on_the_results": {"notes": ["Every transition is moved up by 0.77 eV, which makes the least direct gap 1.91 eV, as in HSE06. The band gap in HSE06 is 1.70 eV, and without phonons nothing is absorbed between the two.", "The transition across r²SCAN+U's least direct gap is weak: its Kane energy 2|p|²/m is 0.31 eV, as a mean over polarisations. No transition at that point up to 3.0 eV higher has a mean Kane energy of 1 eV. But absorption is strong just above that gap, so the transition across the least direct gap doesn't describe the edge.", "Some polarisation reaches 1 per μm at 1.91 eV, but from 2.19 to 2.59 eV none does, and only at 3.22 eV do they all.", "Up to 9 eV, the mean ε₂, smoothed, has peaks of 0.24 at 2.7 eV, 4.1 at 4.3 eV and 4.5 at 7.7 eV.", "Light of 589 nm lies above the direct gap, so the index there is the real part of a complex one, which we haven't tested and which can change fast with the wavelength. The mean index doesn't rise from 656 nm to 486, where it is 3.94 and 2.22, so it has no Abbe number.", "Sunlight (AM1.5G) offers 22.6 mA/cm² above the band gap of 1.70 eV, of which a film 500 nm thick on a mirror, with no reflection at its front, absorbs 7.4. With only the radiative loss of a perfect absorber with that gap, a film's efficiency would be 9.3%.", "A weaker band lies below the main absorption, and the onset at 1 per μm may be either's.", "The remaining notes are on the crystal's structure and ground state.", "The magnetic order is undecided, since the lowest states are too close to rank with confidence.", "The gap depends on the order: in r²SCAN+U and on the same k-points, another state, with a net moment of 1.0 μB per formula unit, has a gap that is 0.13 eV narrower."]}, "run_times": {"this_property": ["HSE06 single point with band energies (38 atoms, 15 k-points, bands at 4 k-points, spin-polarised): 8.8 min on 16 vCPUs (Intel Xeon).", "r²SCAN+U single point with independent-particle optics, 2 runs (38 atoms, 200 k-points, spin-polarised): 1.9 min (1 k-point for the optics, 118 empty bands) and 1.8 h (177 empty bands) on 16 vCPUs.", "Together these used 31 vCPU-hours."]}}